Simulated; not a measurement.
{"formula": "LaMgInTe3", "space_group": "Cmcm", "property": "relaxed structure and formation energy", "method": {"name": "r²SCAN+rVV10", "program": "dft"}, "notes": ["A learned potential took the relaxation's first steps, and DFT finished it. No distortion of lower symmetry was looked for, except any that an order of spins or orbitals brings, so the crystal may be unstable against one.", "The values with spin–orbit coupling rest on a further run, with no atom moved. All the others leave it out.", "The hull is built from a list of measured and predicted phases of these elements, in the same method. Most of those were relaxed by a learned potential and then loosely by DFT, which in a few left the potential's cell as it was.", "A label such as Te1 counts that element's sites, in the structure's order.", "Our list of phases has no other structure of this formula, so none was compared.", "The gap in r²SCAN+rVV10 is typically 20 to 30% too narrow, by our tests."], "caution": "Some of these results are doubtful; see the notes after them.", "values": {"formation_energy_eV_per_atom": -1.099, "energy_above_hull_meV_per_atom": 130, "cohesive_energy_eV_per_atom": 3.8, "band_gap_eV": 1.5, "gap_is_direct": false, "least_direct_gap_eV": 1.6, "density_g_per_cm3": 5.26, "volume_Å3_per_atom": 34.8, "magnetic_order": "none", "formation_energy_with_spin_orbit_eV_per_atom": -1.091, "band_gap_with_spin_orbit_eV": 1.43, "least_direct_gap_with_spin_orbit_eV": 1.53, "dimensions_of_bonding": 3, "is_polar": false, "nearest_neighbours_Å": {"Mg–Te": 2.76, "La–Te": 3.22, "In–Te": 3.52}, "neighbours": {"La": "6 Te (4 at 3.22 and 2 at 3.27 Å) [LaTe₆ octahedron]", "Mg": "4 Te (2 at 2.76 and 2 at 2.84 Å) [MgTe₄ tetrahedron]", "In": "6 Te (2 at 3.52 and 4 at 3.54 Å) [InTe₆ trigonal prism; 2 more Te at 4.23 Å]", "Te1": "2 Mg at 2.84 Å (108° apart), 2 La at 3.27 Å and 2 In at 3.52 Å", "Te2": "1 Mg at 2.76 Å, 2 La at 3.22 Å and 2 In at 3.54 Å"}, "shortest_distances_of_other_pairs_Å": {"La–Mg": 3.86, "Mg–In": 3.86}, "lowest_mixture_of_other_formulas": [{"formula": "LaInTe2", "space_group": "Amm2", "share_of_atoms": 0.667, "formation_energy_eV_per_atom": -1.328, "structure_is_from": "Alexandria"}, {"formula": "MgTe", "space_group": "P6_3mc", "share_of_atoms": 0.333, "formation_energy_eV_per_atom": -1.029, "structure_is_from": "the Materials Project"}], "energy_above_that_mixture_meV_per_atom": 130}, "structure": {"cell": {"a": 4.605, "b": 14.838, "c": 12.222}, "sites": [["La", "4a", 0, 0, 0], ["Mg", "4c", 0, 0.4668, 0.25], ["In", "4c", 0, 0.758, 0.25], ["Te", "4c", 0, 0.0789, 0.25], ["Te", "8f", 0, 0.3583, 0.0663]], "relaxed_in": "r²SCAN+rVV10", "before_relaxation": {"source": "a calculated one from the Open Quantum Materials Database", "space_group": "Cmcm", "cell": {"a": 4.609, "b": 15.163, "c": 12.273}, "sites": [["La", "4a", 0, 0, 0], ["Mg", "4c", 0, 0.4658, 0.25], ["In", "4c", 0, 0.7581, 0.25], ["Te", "4c", 0, 0.0773, 0.25], ["Te", "8f", 0, 0.3602, 0.0654]]}}, "notes_on_the_results": {"notes": ["In a separate calculation of its elastic constants at 0 K, a strain lowered the structure's energy, so it came out mechanically unstable. These values are for it undistorted.", "Through its 6 Te, La shares edges with 2 La, 4 Mg and 2 In, and corners with 2 La (La–Te–La 138°) and 8 In. Through its 4 Te, Mg shares edges with 4 La and 3 In, and corners with 2 Mg (Mg–Te–Mg 108°) and 2 In. Through its 6 Te, In shares faces with 2 In, edges with 2 La and 3 Mg, and corners with 8 La and 2 Mg.", "The formation energy is relative to double hcp La, hcp Mg, fcc In and trigonal Te.", "No moments survive from a start with parallel spins.", "The band gap is indirect, from a point near k = (0, 0.5, 0) to the zone-boundary point k = (0, 1, 0). At their nearest, the two edges' k-points lie 0.21 Å⁻¹ apart. The least direct gap lies at a point near k = (0, 0.82, 0). Here k is in the reciprocal axes of the conventional cell."], "on_the_method": {"known_error": "On compounds with a large volume per atom in our tests, it missed measured formation enthalpies by 0.06 eV per atom and volumes by 1.7% on average. Its competing phases and elements may have used any of our builds. Put on one zero, their energies agreed within 0.13 meV per atom in nine of ten, but about one magnetic run in fifty ended in another state."}}, "run_times": {"relaxation_and_ground_state": ["The learned potential PET-MAD, first guess at the structure, which DFT may not use (12 atoms): 16 s on 4 vCPUs (AMD EPYC).", "r²SCAN+rVV10 single point, 2 runs (12 atoms): 9 s (20 k-points) and 21 s (24 k-points, spin-polarised) on 4 vCPUs (AMD EPYC).", "r²SCAN+rVV10 relaxation (12 atoms, 24 k-points, 8 steps): 35 s on 4 vCPUs (AMD EPYC).", "r²SCAN+rVV10 relaxation (12 atoms, 96 k-points, 3 steps): 13 s on 16 vCPUs (AMD EPYC).", "r²SCAN+rVV10 single point with band energies (12 atoms, 24 k-points, bands at 49 k-points): 9 s on 16 vCPUs (AMD EPYC).", "r²SCAN+rVV10 single point with band energies, 2 runs (12 atoms, 24 k-points): 14 s (bands at 11 k-points) and 14 s (bands at 7 k-points) on 4 vCPUs (AMD EPYC).", "r²SCAN+rVV10+SOC single point with band energies (12 atoms, 20 k-points, bands at 10 k-points): 15 s on 16 vCPUs (AMD EPYC).", "Together these used 17 vCPU-minutes."]}}